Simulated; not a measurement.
{"formula": "K2SnF6·H2O", "space_group": "Fddd", "property": "refractive index and optical absorption", "method": {"name": "r²SCAN by independent particles, moved to HSE06's gap, without excitons, local fields, phonons or spin–orbit coupling", "program": "dft", "known_error": "In our tests on 54 crystals with direct gaps over 1.2 eV, it missed the refractive index measured below the gap by 3% on average, while Abbe numbers were about a quarter too high, and absorption near the edge was often only half the measured."}, "notes": ["The onsets share the error of HSE06's gap. In our tests on 19 crystals other than halides to which it gave over 6 eV, HSE06 missed the measured gap, mostly an edge of absorption, by 0.65 eV on average, and was usually too narrow.", "The remaining notes are on the crystal's structure and ground state.", "A real form can lie above another if it is made at high pressure or temperature. DFT can also misrank two forms, as r²SCAN puts rutile above anatase, and hcp Co above bcc.", "The gap of a halide in r²SCAN is typically 25 to 35% too narrow, by our tests."], "caution": "Some of these results are doubtful; see the notes after them.", "values": {"refractive_index_at_long_wavelengths": 1.39, "electronic_permittivity": 1.94, "refractive_index_at_589_nm": 1.4, "refractive_index_at_589_nm_by_polarisation": {"along a": 1.39, "along b": 1.41, "along c": 1.4}, "birefringence_at_long_wavelengths": 0.014, "birefringence_at_589_nm": 0.014, "abbe_number": 91, "onset_of_direct_absorption_at_1_per_μm_eV": 7.33, "onset_above_band_gap_eV": 0.85, "onset_of_direct_absorption_at_10_per_μm_eV": 8.58, "direct_absorption_at_589_nm_per_μm": 0, "efficiency_of_an_ideal_solar_cell_0.5_μm_thick_by_direct_absorption_percent": 0.0}, "structure": {"origin_choice": 2, "cell": {"a": 12.348, "b": 13.267, "c": 17.606}, "sites": [["K", "16e", 0.3425, 0.125, 0.125], ["K", "16g", 0.125, 0.125, 0.4989], ["Sn", "16f", 0.125, 0.4053, 0.125], ["O", "16g", 0.125, 0.125, 0.0273], ["H", "32h", 0.12, 0.0668, 0.0599], ["F", "32h", 0.0166, 0.296, 0.1267], ["F", "32h", 0.0158, 0.0125, 0.6368], ["F", "32h", 0.0983, 0.3358, 0.7357]], "relaxed_in": "r²SCAN", "starting_structure": "a calculated one from the Materials Project"}, "ground_state": {"method": "r²SCAN", "program": "dft", "energy_above_hull_meV_per_atom": 42, "magnetic_order": "none"}, "notes_on_the_results": {"notes": ["Every transition is moved up by 1.29 eV, which makes the least direct gap 6.47 eV, as in HSE06. That is also its band gap.", "The transition across r²SCAN's least direct gap, at Γ, is weak: its Kane energy 2|p|²/m is 0.24 eV, as a mean over polarisations (0.71 along a, 0.01 along b and 0.00 along c). That is summed over the 3 transitions within about 0.03 eV of the lowest. The first transition at that point whose mean Kane energy is 1 eV or more lies 1.83 eV higher.", "Direct absorption that is under 1 per μm, but can still matter in a thick piece, begins at the least direct gap of 6.47 eV.", "Some polarisation reaches 1 per μm at 6.56 eV, but from 7.62 to 7.96 eV none does, and only at 8.30 eV do they all. By axis, it is first reached at 6.56 eV along a, 8.30 eV along b and 7.42 eV along c. In between, the strongest absorption falls back to 0.00 per μm, at 7.75 eV.", "Up to 13 eV, the mean ε₂, smoothed by 0.1 eV, has peaks of 1.6 at 9.4 eV and 1.7 at 11.3 eV.", "A weaker band lies below the main absorption, and the onset at 1 per μm may be either's.", "The remaining notes are on the crystal's structure and ground state.", "Another structure of this formula, one from the Materials Project in space group C2/c, lies 34 meV per atom below the crystal."]}, "run_times": {"this_property": ["HSE06 single point (48 atoms, 2×2×2 k-mesh): 19 s on 32 vCPUs (AMD EPYC).", "r²SCAN single point with independent-particle optics (48 atoms, 3×3×3 k-mesh, 314 bands, k·p interpolation between the k-points): 64 s on 16 vCPUs (AMD EPYC).", "r²SCAN single point with independent-particle optics (48 atoms, 3×3×3 k-mesh, 1 k-point for the optics, 93 empty bands): 23 s on 16 vCPUs (AMD EPYC).", "Together these used 33 vCPU-minutes."]}}